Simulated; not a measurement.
{"formula": "LuTaO4", "space_group": "P2_1/c", "property": "lattice thermal conductivity", "of": {"temperature_K": 600}, "method": {"name": "the phonons' Boltzmann equation by relaxation times, with three-phonon and isotope scattering, and wave-like tunnelling between branches, on forces from r²SCAN", "program": "The DFT code and phono3py 4.13, with our own scripts for the force constants", "known_error": "In our tests near 300 K, some in PBEsol, crystals that were too anharmonic for this method or had imaginary modes came out at 0.3 to 4 times the measured value."}, "notes": ["The crystal is taken as perfectly ordered, and any mixing of its elements on one kind of site, as in a solid solution, would usually lower the conductivity, and greatly if their masses differ widely.", "Wavevectors q are in the reciprocal axes of the conventional cell.", "The values leave out spin–orbit coupling.", "The remaining notes are on the crystal's structure and ground state.", "In a wide-gap oxide of Ti, V, Nb, Ta, Mo or W, the gap in r²SCAN is typically 0 to 15% below the measured edge of absorption, by our tests.", "With spin–orbit coupling a gap in r²SCAN is usually too narrow, so it needn't be nearer the real one than the gap without."], "caution": "Some of these results are doubtful; see the notes after them.", "structure": {"cell": {"a": 7.481, "b": 5.239, "c": 7.486, "beta": 98.03}, "sites": [["Lu", "4e", 0.1474, 0.2227, 0.383], ["Ta", "4e", 0.3355, 0.731, 0.1816], ["O", "4e", 0.1066, 0.5199, 0.1744], ["O", "4e", 0.18, 0.0129, 0.1135], ["O", "4e", 0.3293, 0.619, 0.9339], ["O", "4e", 0.4306, 0.0991, 0.8107]], "relaxed_in": "r²SCAN", "starting_structure": "a guess, made by putting other elements into another crystal's structure, and relaxing or resizing it with learned potentials"}, "values": {"conductivity_W_per_m_K": null}, "ground_state": {"method": "r²SCAN", "program": "dft", "energy_above_hull_meV_per_atom": 20, "magnetic_order": "none"}, "notes_on_the_results": {"notes": ["The conductivity isn't settled, since the fitted force constants give imaginary phonons, among them one of 8i cm⁻¹ at q = (1/4, 0, 0) (in the Brillouin zone of P2_1/c), moving the atoms mostly along b, with 43% of its kinetic energy on Ta, 43% on Lu and 14% on O, which may be the fit's error or a real instability.", "With the imaginary modes simply left out, phono3py gives 1.9 W/(m K) at 600 K, as a mean over directions, with principal values from 1.6 to 2.1. That is by relaxation times and tunnelling, and without four-phonon scattering. It may be far off, and counts as no value. In our test in DFT, five real crystals with modes of up to 110i cm⁻¹ came out at 0.3 to 1.9 times their measured conductivities.", "Its harmonic spectrum, by frozen waves, leaves it unsettled whether any mode is imaginary. The lowest came out at 1i cm⁻¹ at q = (1/6, 0, 0).", "The remaining notes are on the crystal's structure and ground state.", "The crystal lies 20 meV per atom above another structure of this formula, one from the Materials Project in space group P2/c."]}, "run_times": {"this_property": ["Drawing of randomly displaced supercells: 2 s on 4 vCPUs (AMD EPYC).", "r²SCAN single point, 68 runs: from 8 s (72 atoms, 6 k-points) to 54 s (120 atoms, 6 k-points) on 16 vCPUs, summing to 24 min.", "r²SCAN single point, 6 runs (72 atoms, 4 k-points): 27 to 32 s each on 4 vCPUs (AMD EPYC), summing to 3.0 min.", "r²SCAN DFPT permittivity and Born charges with their ground state (24 atoms, 32 k-points, further k-points of its own for the field's response): 22 s on 16 vCPUs (AMD EPYC).", "phono3py, harmonic phonons, after a fit of force constants to given forces (24 atoms, 225 q-points): 2.9 min on 16 vCPUs (AMD EPYC).", "phono3py, phonon Boltzmann transport by relaxation times with three-phonon scattering, after a fit of force constants to given forces (24 atoms, 225 q-points): 5.0 min on 16 vCPUs (AMD EPYC).", "Together these used 8.7 vCPU-hours."]}}